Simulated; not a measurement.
{"formula": "C4H12CuN2O4", "space_group": "P2_1/c", "property": "orbital make-up of the electronic states", "method": {"name": "r²SCAN+rVV10, with Löwdin's projections of the states", "program": "our DFT code", "known_error": "In our tests on 61 crystals, our DFT code and VASP agreed within 0.05 eV on a centre and 1 point on a share nine times in ten, but another choice of orbitals often changes a share by 10 to 60% of itself, and typically moves a centre by 0.1 eV, or by 0.3 for an early metal's d and 0.7 for a metal's p."}, "notes": ["Our DFT code projects the states on free atoms' orbitals, made orthogonal by Löwdin's method, and our own script averages over energy, so counts and shares are approximate.", "A shell's centre is the mean energy of the middle 80% of its filled states, over all its element's atoms, and its marks are the means around their 10% and 90% points. Its count includes its share of the bonds, so a formally empty shell has one too.", "What a shell has below the lowest energy that is counted, as in the 2s bands of N, O and F, is left out, so its count can be short.", "Energies are from the valence-band top, and states are counted down to −12 eV. A shell may have gaps between its marks, so its centre is a mean and needn't be a level. Weight in a distant band can pull a mark far out, and the centre too.", "The shares of the highest filled and the lowest empty state are means over any states that are degenerate with them. Those within 0.3 eV can differ, since a flatter band nearby can outweigh that state.", "The rest of the states lies in shells that aren't named, such as most elements' outer s, or in no orbital, as between the atoms. Most metals' empty p shells aren't projected on, so their neighbours' counts and shares take in part of that weight.", "The remaining notes are on the crystal's structure and ground state.", "r²SCAN binds monovalent Cu in oxides too weakly against divalent Cu and the metal, by about 0.1 eV for each Cu atom in our test against measurement. So it makes Cu₂O unstable against CuO and Cu, though the real one is stable.", "Without a U, the gap in r²SCAN+rVV10 of a compound with moments on an open d shell can be several times too narrow.", "r²SCAN+rVV10 can choose the wrong magnetic order, or give one to a crystal that really has none."], "caution": "The crystal's structure or ground state is in some doubt; see the notes after the results.", "structure": {"cell": {"a": 5.342, "b": 10.172, "c": 7.052, "beta": 105.26}, "sites": [["N", "4e", 0.1027, 0.0137, 0.7536], ["H", "4e", 0.0093, 0.088, 0.6644], ["H", "4e", 0.0695, 0.5724, 0.1763], ["H", "4e", 0.298, 0.0324, 0.7861], ["H", "4e", 0.2901, 0.2426, 0.3718], ["H", "4e", 0.4323, 0.1711, 0.1987], ["H", "4e", 0.4989, 0.6049, 0.0612], ["Cu", "2a", 0, 0, 0], ["C", "4e", 0.3014, 0.7148, 0.5847], ["C", "4e", 0.466, 0.1958, 0.3542], ["O", "4e", 0.082, 0.7392, 1.0044], ["O", "4e", 0.3392, 0.5919, 0.6199]], "relaxed_in": "r²SCAN+rVV10", "starting_structure": "a measured one from the Crystallography Open Database"}, "values": {"filled_shells": {"N 2p": {"electrons_per_atom": 4.4, "centre_eV": -6.07, "lower_mark_eV": -7.9, "upper_mark_eV": -2.8}, "H 1s": {"electrons_per_atom": 0.5, "centre_eV": -6.29, "lower_mark_eV": -8.3, "upper_mark_eV": -4.1}, "Cu 3d": {"electrons_per_atom": 9.3, "centre_eV": -2.19, "lower_mark_eV": -4.5, "upper_mark_eV": -1.1}, "C 2p": {"electrons_per_atom": 2.5, "centre_eV": -5.74, "lower_mark_eV": -7.8, "upper_mark_eV": -3.5}, "O 2p": {"electrons_per_atom": 4.7, "centre_eV": -3.97, "lower_mark_eV": -7.9, "upper_mark_eV": -1.4}}, "shares_within_0.3_eV_of_the_valence_band_top_percent": {"Cu 3d": 33, "O 2p": 32, "N 2p": 24, "C 2p": 4, "H 1s": 1, "the rest": 6}, "shares_within_0.3_eV_of_the_conduction_band_bottom_percent": {"Cu 3d": 58, "O 2p": 18, "N 2p": 15, "C 2p": 2, "H 1s": 1, "the rest": 7}, "shares_of_the_highest_filled_state_percent": {"O 2p": 33, "Cu 3d": 32, "N 2p": 26, "C 2p": 4, "H 1s": 1, "the rest": 5}, "shares_of_the_lowest_empty_state_percent": {"Cu 3d": 60, "O 2p": 17, "N 2p": 13, "C 2p": 1, "H 1s": 1, "the rest": 8}, "other_spins_edge_below_the_valence_band_top_eV": 0.71, "other_spins_edge_above_the_conduction_band_bottom_eV": 2.37, "top_and_bottom_have_opposite_spins": true}, "ground_state": {"method": "r²SCAN+rVV10", "program": "our DFT code", "energy_above_hull_meV_per_atom": 79, "magnetic_order": "ferromagnetic", "kind_of_order_is_decided_in_this_method": false}, "notes_on_the_results": {"notes": ["The remaining notes are on the crystal's structure and ground state.", "Its volume ends 8% smaller and its cell's c ends 6% shorter than in the measured structure from which it began. The calculation leaves out thermal and zero-point expansion.", "The magnetic order is undecided, since the lowest states are too close to rank with confidence.", "The gap depends on the order: in r²SCAN+rVV10 and on the same k-points, another state, with opposed spins and no net moment, has a gap that is 0.16 eV wider."]}, "run_times": {"this_property": ["Our DFT code, r²SCAN+rVV10 single point with density of states (46 atoms, 60 k-points, 528-point k-mesh for the density of states, spin-polarised): 95 s on 16 vCPUs (AMD EPYC)."]}}